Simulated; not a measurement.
{"formula": "Mg2WPt9", "space_group": "P4/mmm", "property": "orbital make-up of the electronic states", "method": {"name": "r²SCAN, with Löwdin's projections of the states", "program": "our DFT code", "known_error": "In our tests on 61 crystals, our DFT code and VASP agreed within 0.05 eV on a centre and 1 point on a share nine times in ten, but another choice of orbitals often changes a share by 10 to 60% of itself, and typically moves a centre by 0.1 eV, or by 0.3 for an early metal's d and 0.7 for a metal's p."}, "notes": ["Our DFT code projects the states on free atoms' orbitals, made orthogonal by Löwdin's method, and our own script averages over energy, so counts and shares are approximate.", "A shell's centre is the mean energy of the middle 80% of its filled states, over all its element's atoms, and its marks are the means around their 10% and 90% points. Its count includes its share of the bonds, so a formally empty shell has one too.", "Energies are from the Fermi level, and states are counted down to −12 eV, or −17 for W 5d. A shell may have gaps between its marks, so its centre is a mean and needn't be a level. Weight in a distant band can pull a mark far out, and the centre too.", "Densities of states are of both spins, and are converged to about 5%, except beside narrow peaks and in dips. Those at the Fermi level are averaged over about 0.1 eV, so beside a steep edge they take in its tail.", "The rest of the states lies in shells that aren't named, such as most elements' outer s, or in no orbital, as between the atoms. Most metals' empty p shells aren't projected on, so their neighbours' counts and shares take in part of that weight.", "These states are calculated without spin–orbit coupling, which would split Pt 5d and W 5d."], "structure": {"cell": {"a": 3.934, "c": 11.779}, "sites": [["Mg", "2g", 0, 0, 0.3386], ["W", "1a", 0, 0, 0], ["Pt", "1c", 0.5, 0.5, 0], ["Pt", "2e", 0, 0.5, 0.5], ["Pt", "2h", 0.5, 0.5, 0.3325], ["Pt", "4i", 0, 0.5, 0.1619]], "relaxed_in": "r²SCAN", "starting_structure": "a calculated one from the Alexandria database"}, "values": {"filled_shells": {"W 5d": {"electrons_per_atom": 4.8, "centre_eV": -4.09, "lower_mark_eV": -7.0, "upper_mark_eV": -0.8}, "Pt 5d": {"electrons_per_atom": 9.0, "centre_eV": -3.6, "lower_mark_eV": -6.2, "upper_mark_eV": -1.1}}, "states_at_the_fermi_level_per_eV_per_atom": 0.6, "mean_states_per_eV_per_atom_in_ranges_from_the_fermi_level": {"−1.5 to 0 eV": 0.79, "−0.3 to 0 eV": 0.71, "0 to 0.3 eV": 0.52, "0 to 1.5 eV": 0.56}, "shares_at_the_fermi_level_percent": {"Pt 5d": 81, "W 5d": 8, "the rest": 10}, "states_at_the_fermi_level_per_eV_per_atom_of_its_element": {"W 5d": 0.61, "Pt 5d": 0.65}}, "ground_state": {"method": "r²SCAN", "program": "our DFT code", "energy_above_hull_meV_per_atom": 0, "magnetic_order": "none"}, "notes_on_the_results": {"notes": ["Within 1.5 eV of the Fermi level the density of states, per eV and atom and averaged over about 0.1 eV, is highest (1.07) at the lower end of that range. Within 1.5 eV of the Fermi level it is lowest (0.39) at +0.75 eV."]}, "run_times": {"this_property": ["Our DFT code, r²SCAN single point with density of states (12 atoms, 243 k-points, 1,734-point k-mesh for the density of states): 23 s on 16 vCPUs (AMD EPYC)."]}}